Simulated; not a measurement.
{"formula": "RbBSe3", "space_group": "P2_1/c", "property": "orbital make-up of the electronic states", "method": {"name": "r²SCAN+rVV10, with Löwdin's projections of the states", "program": "our DFT code", "known_error": "In our tests on 61 crystals, our DFT code and VASP agreed within 0.05 eV on a centre and 1 point on a share nine times in ten, but another choice of orbitals often changes a share by 10 to 60% of itself, and typically moves a centre by 0.1 eV, or by 0.3 for an early metal's d and 0.7 for a metal's p."}, "notes": ["Our DFT code projects the states on free atoms' orbitals, made orthogonal by Löwdin's method, and our own script averages over energy, so counts and shares are approximate.", "A shell's centre is the mean energy of the middle 80% of its filled states, over all its element's atoms, and its marks are the means around their 10% and 90% points. Its count includes its share of the bonds, so a formally empty shell has one too.", "Energies are from the valence-band top, and states are counted down to −17 eV. A shell may have gaps between its marks, so its centre is a mean and needn't be a level. Weight in a distant band can pull a mark far out, and the centre too.", "The shares of the highest filled and the lowest empty state are means over any states that are degenerate with them. Those within 0.3 eV can differ, since a flatter band nearby can outweigh that state.", "The rest of the states lies in shells that aren't named, such as most elements' outer s, or in no orbital, as between the atoms. Most metals' empty p shells aren't projected on, so their neighbours' counts and shares take in part of that weight.", "These states are calculated without spin–orbit coupling, which would split Rb 4p and Se 4p.", "The remaining notes are on the crystal's structure and ground state.", "The gap in r²SCAN+rVV10 is typically 20 to 30% too narrow, by our tests."], "structure": {"cell": {"a": 7.211, "b": 12.312, "c": 6.169, "beta": 105.11}, "sites": [["Rb", "4e", 0.2437, 0.0764, 0.2948], ["B", "4e", 0.1982, 0.7294, 0.1789], ["Se", "4e", 0.0353, 0.6921, 0.8633], ["Se", "4e", 0.2969, 0.5872, 0.3384], ["Se", "4e", 0.4427, 0.6805, 0.6767]], "relaxed_in": "r²SCAN+rVV10", "starting_structure": "a measured one from the Crystallography Open Database"}, "values": {"filled_shells": {"Rb 4p": {"electrons_per_atom": 6.0, "centre_eV": -11.06, "lower_mark_eV": -11.1, "upper_mark_eV": -11.0}, "B 2p": {"electrons_per_atom": 2.3, "centre_eV": null, "lower_mark_eV": null, "upper_mark_eV": -2.3}, "Se 4p": {"electrons_per_atom": 4.3, "centre_eV": -2.9, "lower_mark_eV": -6.5, "upper_mark_eV": -0.6}}, "shares_within_0.3_eV_of_the_valence_band_top_percent": {"Se 4p": 96, "B 2p": 1, "the rest": 3}, "shares_within_0.3_eV_of_the_conduction_band_bottom_percent": {"Se 4p": 80, "B 2p": 2, "the rest": 17}, "shares_of_the_highest_filled_state_percent": {"Se 4p": 98, "B 2p": 1, "the rest": 2}, "shares_of_the_lowest_empty_state_percent": {"Se 4p": 70, "B 2p": 4, "the rest": 27}}, "ground_state": {"method": "r²SCAN+rVV10", "program": "our DFT code", "energy_above_hull_meV_per_atom": 0, "magnetic_order": "none"}, "notes_on_the_results": {"notes": ["Part of B 2p lies far down, among the s bands, which pull its lower mark down to −13.7 eV, and can pull its centre too, which comes out at −6.08 eV, so neither is given as a value.", "The highest energy at which Rb 4p holds most of the states is −10.96 eV, and the next band begins 3.45 eV above that."]}, "run_times": {"this_property": ["Our DFT code, r²SCAN+rVV10 single point with density of states (20 atoms, 60 k-points, 400-point k-mesh for the density of states): 55 s on 16 vCPUs (AMD EPYC)."]}}